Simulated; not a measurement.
{"formula": "K2NaPu3O12", "space_group": "R-3m", "property": "relaxed structure and formation energy", "method": {"name": "r²SCAN", "program": "dft", "known_error": "On compounds of Pa to Cm in our tests, with or without rVV10, it missed over 50 measured formation enthalpies by 0.07 to 0.08 eV per atom and 147 volumes by 2.2% on average."}, "notes": ["A learned potential took the relaxation's first steps, and DFT finished it. No distortion of lower symmetry was looked for, except any that an order of spins or orbitals brings, so the crystal may be unstable against one.", "The values with spin–orbit coupling rest on a further run, with no atom moved and the spins started along c. All the others leave it out. With Pa to Cm we haven't tested the coupling's effect on the formation energy against measurement, and it can differ much between functionals and between programs.", "The hull is built from a list of measured and predicted phases of these elements, in the same method. Most of those were relaxed by a learned potential and then loosely by DFT, which in a few left the potential's cell as it was.", "In our tests the cohesive energies of Th to Cm missed by up to 1 eV per atom.", "The density takes Pu's mass number as 244.", "A label such as O1 counts that element's sites, in the structure's order.", "The formation energy is relative to bcc K, bcc Na, distorted δ-Pu (not its usual form, antiferromagnetic in r²SCAN, unlike the real metal) and O₂ molecules.", "Our list of phases has no other structure of this formula, so none was compared.", "A partly filled 5f shell has several states in r²SCAN, and a calculation can end in one that is up to 0.1 eV per atom above the lowest, with another gap and another ranking of the magnetic orders.", "The moments on plutonium are the spins alone, without the orbital moment, which opposes the spin and is usually as large or larger. The real moments on plutonium, and their order, may be quite different, or they may vanish.", "Plutonium has no stable isotope, so this crystal is radioactive.", "With spin–orbit coupling a gap in r²SCAN is usually too narrow, so it needn't be nearer the real one than the gap without.", "r²SCAN can choose the wrong magnetic order, or give one to a crystal that really has none."], "caution": "Some of these results are doubtful; see the notes after them.", "structure": {"cell": {"a": 7.891, "c": 16.293}, "sites": [["K", "6c", 0, 0, 0.3934], ["Na", "3a", 0, 0, 0], ["Pu", "9d", 0.5, 0, 0.5], ["O", "18h", 0.1289, 0.8711, 0.1428], ["O", "18h", 0.1383, 0.8617, 0.726]], "relaxed_in": "r²SCAN", "before_relaxation": {"source": "a calculated one from the Alexandria database", "space_group": "R-3m", "cell": {"a": 7.999, "c": 16.932}, "sites": [["K", "6c", 0, 0, 0.3847], ["Na", "3a", 0, 0, 0], ["Pu", "9d", 0.5, 0, 0.5], ["O", "18h", 0.1276, 0.8724, 0.1522], ["O", "18h", 0.1493, 0.8507, 0.7258]]}}, "values": {"formation_energy_eV_per_atom": -2.329, "energy_above_hull_meV_per_atom": 79, "cohesive_energy_eV_per_atom": 4.92, "band_gap_eV": 1.15, "gap_is_direct": false, "least_direct_gap_eV": 1.21, "density_g_per_cm3": 5.81, "volume_Å3_per_atom": 16.27, "magnetic_order": "ferrimagnetic", "kind_of_order_is_decided_in_this_method": false, "net_moment_μB_per_formula_unit": 1.0, "formation_energy_with_spin_orbit_eV_per_atom": -2.419, "band_gap_with_spin_orbit_eV": 0.84, "dimensions_of_bonding": 3, "is_polar": false, "nearest_neighbours_Å": {"Pu–O": 1.79, "K–O": 2.71, "Na–O": 2.84}, "neighbours": {"K": "9 O (3 at 2.71, 3 at 3.10 and 3 at 3.51 Å) and 1 K at 3.47 Å [6 more O at 3.96 Å]", "Na": "12 O (6 at 2.84 and 6 at 2.92 Å) [distorted NaO₁₂ icosahedron]", "Pu": "6 O (2 at 1.79 and 4 at 2.11 Å, the nearest two 180° apart) [PuO₆ octahedron, uneven bonds]", "O1": "2 Pu at 2.11 Å (139° apart), 1 Na at 2.92 Å and 2 K at 3.10 and 3.51 Å", "O2": "1 Pu at 1.79 Å, 1 K at 2.71 Å and 1 Na at 2.84 Å"}, "shortest_distances_of_other_pairs_Å": {"Na–Pu": 3.54, "Pu–Pu": 3.95}, "lowest_mixture_of_other_formulas": [{"formula": "K2Pu2O7", "space_group": "P-1", "share_of_atoms": 0.611, "formation_energy_eV_per_atom": -2.639, "structure_is_by_analogy": true}, {"formula": "Na2Pu2O7", "space_group": "P2_1/m", "share_of_atoms": 0.306, "formation_energy_eV_per_atom": -2.595, "structure_is_by_analogy": true}, {"formula": "O2", "space_group": "C2/m", "share_of_atoms": 0.083, "formation_energy_eV_per_atom": -0.028, "structure_is_from": "the Materials Project"}], "energy_above_that_mixture_meV_per_atom": 79}, "notes_on_the_results": {"notes": ["Through its 12 O, Na shares faces with 6 Pu. Through its 6 O, Pu shares faces with 2 Na, and corners with 4 Pu (Pu–O–Pu 139°). That count leaves out K.", "The magnetic order is undecided, since the lowest states are too close to rank with confidence.", "The band gap runs from the top of the valence bands at the zone-boundary point k = (0, 0, 1.5) in the minority spin to the bottom of the conduction bands at the zone-boundary point k = (0, 0, 1.5) in the other. The least direct gap within one spin lies at the zone-boundary point k = (0, 0, 1.5). r²SCAN puts the filled 5f levels of plutonium too high and the empty ones too low, so the real gap may be much wider than r²SCAN's, as it was by 1.5 to 2 eV in our tests of three dioxides. Here k is in the reciprocal axes of the conventional cell."]}, "run_times": {"relaxation_and_ground_state": ["The learned potential PET-OMat, first guess at the structure, which DFT may not use (18 atoms): 11 s on 4 vCPUs (Intel Xeon).", "r²SCAN single point, 6 runs: from 13 s (18 atoms, 3×3×3 k-mesh, light settings) to 45 s (36 atoms, 16 k-points, spin-polarised, light settings) on 4 vCPUs (Intel Xeon), summing to 3.3 min.", "r²SCAN single point, 11 runs (spin-polarised): from 16 s (36 atoms, 16 k-points, light settings) to 1.8 min (36 atoms, 98 k-points) on 16 vCPUs, summing to 7.1 min.", "r²SCAN relaxation (18 atoms, 50 k-points, spin-polarised, 13 steps): 89 s on 16 vCPUs (Intel Xeon).", "r²SCAN single point with band energies, 3 runs (18 atoms, spin-polarised): from 23 s (3×3×3 k-mesh, bands at 16 k-points) to 89 s (196 k-points, bands at 113 k-points) on 16 vCPUs, summing to 2.4 min.", "r²SCAN+SOC single point with band energies, 2 runs (18 atoms, 3×3×3 k-mesh): 56 s (bands at 16 k-points) and 10 min (with a search for the band edges over many further k-points) on 16 vCPUs.", "Together these used 6.1 vCPU-hours."]}}